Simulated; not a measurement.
{"material": "amorphous Al₄₅Ti₂₁Zr₂₁Hf₁₃ oxide", "family": "amorphous high-κ oxides", "design": {"base": "Al", "second": "Zr", "second_percent": 21, "third": "Hf", "third_percent": 13, "fourth": "Ti", "fourth_percent": 21, "nitrogen": 0}, "nominal_atomic_percent": {"Al": 16.22, "Hf": 4.68, "O": 63.96, "Ti": 7.57, "Zr": 7.57}, "method": "One cell of this glass, which learned potentials quenched from the melt and DFT then relaxed. One cell's values scatter about the glass's. Springs kept the hot anions from pairing. So fast a quench leaves more disorder than a real glass has, and the composition may really crystallise or unmix. VASP then calculated the cells in r²SCAN+rVV10 at one k-point, without spin. A cell counts as relaxed if no force is over 0.15 eV/Å. A learned potential proposes how the ions follow a strain or a field, and directions in which it slides are pinned. That can leave one cell's modulus a fifth too high. The moduli are Voigt's averages, an upper bound. Neighbours are counted within 1.32 times the cation's usual distance to its three nearest anions, and their means are over the cations. The mean bond length averages each kind of bond's median. The formation energy is from the elements' crystals and molecules, whose runs had their own cutoff and k-meshes, with no correction. The electrons' responses are plain r²SCAN's. The spectrum is of independent electrons on a finer mesh, with the empty bands raised by HSE06's shift. Tauc's line is fitted where α is 30,000 to 200,000 per cm, and no gap is given where it ends well below the cells' lowest transitions. The index is at 633 nm, from ε∞ in a finite field, with that spectrum's dispersion.", "check_against_measurements": {"summary": "Against measurements on dense films and bulk glasses of oxides and oxynitrides, this method's mean error, and its root-mean-square error in a change, were: density 1% low and 5% (45 cases); Young's modulus 18% low and 21% (29 cases); index 1% high and 3% (34 cases); dielectric constant κ 3% low and 37% (76 cases); Tauc gap 13% low and 23% (31 cases, and 1 with no value). Over amorphous materials of all sorts, they were 1% high and 2% for 50 bond lengths, and 1% high and 13% for 53 coordination numbers. No formation energy or thermal conductivity was compared.", "properties": {"density": {"bar": "met", "least_change_taken_as_resolved": "12%"}, "Young's modulus": {"bar": "missed, with an error in a change of 21% (23% among films), against a bar of 11% and 64% for predicting no change", "least_change_taken_as_resolved": "26%"}, "refractive index": {"bar": "missed, with an error in a change of 4.1% among films, against a bar of 3.5% and 19% for predicting no change", "least_change_taken_as_resolved": "7%"}, "dielectric constant κ": {"bar": "missed, with an error in a change of 37% (45% among films), against a bar of 15% and 90% for predicting no change", "least_change_taken_as_resolved": "57%"}, "Tauc gap": {"bar": "missed, with an error in a change of 23%, against a bar of 9% and 39% for predicting no change", "least_change_taken_as_resolved": "26%"}, "mean bond length": {"bar": "missed, with an error in a change of 2.7% among films, against a bar of 2% and 22% for predicting no change", "least_change_taken_as_resolved": "4%"}, "mean coordination number": {"bar": "missed, with an error in a change of 13% (15% among films), against a bar of 10% and 69% for predicting no change", "least_change_taken_as_resolved": "17%"}}}, "atoms_in_the_cell": {"Al": 16, "Hf": 5, "O": 62, "Ti": 7, "Zr": 7}, "density_g_per_cm3": 4.976, "youngs_modulus_gpa": 137.241, "mean_coordination": 5.543, "mean_bond_length_angstrom": 1.974, "formation_energy_ev_per_atom": -3.421, "bulk_modulus_gpa": 128.841, "shear_modulus_gpa": 51.888, "failures": [], "structure_from_the_learned_potential": {"cubic_cell_side_angstrom": 10.323, "positions_angstrom": {"Al": [[5.012, 3.727, 3.587], [1.526, 2.695, 0.151], [2.513, 10.052, 10.274], [6.458, 7.256, 7.235], [10.266, 0.613, 8.877], [6.665, 0.948, 2.75], [2.334, 5.693, 3.9], [0.094, 3.419, 8.015], [3.491, 4.38, 1.54], [9.736, 2.119, 2.292], [7.663, 3.972, 3.553], [1.078, 7.96, 9.299], [0.682, 1.054, 5.081], [8.762, 9.698, 3.661], [4.148, 6.879, 9.32], [9.97, 7.077, 3.351]], "Hf": [[5.424, 9.407, 0.074], [8.184, 1.611, 6.522], [3.057, 3.132, 6.122], [8.86, 6.077, 8.414], [6.355, 5.983, 1.025]], "O": [[8.009, 3.439, 5.593], [0.066, 2.4, 6.239], [7.869, 5.508, 10.036], [7.036, 5.53, 7.318], [10.077, 6.029, 1.853], [6.973, 9.621, 3.579], [0.755, 1.338, 3.273], [4.53, 4.553, 7.242], [4.849, 3.032, 5.253], [4.199, 8.106, 3.919], [3.904, 10.041, 9.154], [4.867, 0.599, 3.601], [2.434, 1.598, 5.064], [9.144, 8.191, 4.668], [1.76, 8.472, 0.592], [2.659, 5.81, 2.11], [0.481, 3.331, 1.365], [9.915, 4.914, 6.983], [8.544, 0.794, 2.563], [8.093, 7.835, 7.556], [1.131, 9.669, 5.858], [9.225, 0.134, 7.566], [3.723, 2.13, 7.779], [6.367, 2.421, 7.277], [2.719, 7.115, 5.99], [6.278, 7.025, 2.765], [1.922, 4.027, 7.666], [3.797, 9.855, 1.394], [6.394, 4.897, 4.503], [3.457, 3.06, 2.77], [9.475, 5.711, 4.444], [6.525, 0.222, 6.053], [0.309, 7.379, 7.584], [4.025, 9.717, 6.068], [4.432, 7.534, 0.64], [4.916, 5.362, 9.74], [1.213, 9.731, 8.957], [2.963, 3.698, 10.319], [2.284, 9.528, 3.48], [9.721, 7.599, 9.808], [9.112, 0.374, 10.179], [6.462, 0.162, 8.891], [1.433, 7.221, 3.75], [6.992, 8.078, 0.439], [6.07, 7.7, 5.589], [9.537, 8.61, 2.401], [6.406, 0.573, 1.044], [5.305, 7.814, 8.414], [9.335, 3.318, 3.551], [10.192, 4.729, 9.413], [1.579, 4.602, 5.118], [2.052, 1.179, 0.852], [4.006, 5.322, 4.291], [9.23, 0.384, 5.089], [6.505, 2.661, 3.204], [8.484, 2.808, 0.942], [2.449, 6.83, 8.844], [8.726, 2.543, 8.328], [5.163, 4.645, 1.957], [5.652, 2.844, 9.78], [7.771, 4.985, 2.103], [0.836, 2.104, 8.992]], "Ti": [[9.377, 4.71, 0.926], [4.369, 3.709, 8.971], [9.901, 4.182, 5.136], [5.463, 6.607, 4.224], [5.516, 9.604, 4.726], [2.631, 8.771, 5.193], [6.199, 4.033, 6.363]], "Zr": [[5.01, 0.584, 7.546], [2.846, 1.06, 2.848], [2.928, 7.987, 2.143], [9.582, 8.817, 6.459], [8.766, 8.888, 0.623], [1.64, 5.914, 7.104], [7.449, 1.878, 9.895]]}}, "structure_relaxed_by_dft": {"cubic_cell_side_angstrom": 10.316, "positions_angstrom": {"Al": [[5.04, 3.698, 3.613], [1.537, 2.716, 0.156], [2.499, 10.048, 10.255], [6.449, 7.257, 7.207], [10.251, 0.643, 8.863], [6.664, 0.931, 2.741], [2.405, 5.868, 4.134], [0.096, 3.412, 7.997], [3.457, 4.412, 1.632], [9.734, 2.103, 2.282], [7.675, 3.96, 3.54], [1.046, 7.971, 9.287], [0.7, 1.075, 5.084], [8.772, 9.685, 3.654], [4.158, 6.858, 9.302], [9.944, 7.07, 3.329]], "Hf": [[5.407, 9.395, 0.057], [8.183, 1.612, 6.51], [3.11, 3.221, 6.046], [8.844, 6.083, 8.404], [6.363, 5.993, 1.019]], "O": [[8.002, 3.431, 5.589], [0.049, 2.397, 6.234], [7.866, 5.486, 10.016], [7.035, 5.541, 7.31], [10.071, 6.037, 1.821], [6.983, 9.61, 3.599], [0.763, 1.315, 3.265], [4.53, 4.552, 7.236], [4.945, 2.945, 5.28], [4.153, 7.988, 3.892], [3.878, 10.032, 9.122], [4.885, 0.566, 3.574], [2.447, 1.645, 5.06], [9.144, 8.183, 4.665], [1.743, 8.468, 0.572], [2.685, 5.846, 2.277], [0.476, 3.33, 1.366], [9.903, 4.917, 6.969], [8.548, 0.777, 2.548], [8.078, 7.846, 7.526], [1.144, 9.685, 5.858], [9.209, 0.141, 7.558], [3.731, 2.167, 7.741], [6.399, 2.431, 7.35], [2.633, 6.965, 5.827], [6.337, 7.041, 2.775], [1.928, 4.0, 7.648], [3.788, 9.844, 1.369], [6.412, 4.872, 4.495], [3.505, 3.029, 2.78], [9.431, 5.693, 4.404], [6.494, 0.231, 6.04], [0.307, 7.386, 7.581], [4.004, 9.66, 6.038], [4.419, 7.503, 0.634], [4.958, 5.351, 9.712], [1.193, 9.741, 8.941], [2.952, 3.763, 0.055], [2.323, 9.536, 3.495], [9.672, 7.621, 9.794], [9.104, 0.407, 10.163], [6.433, 0.165, 8.869], [1.382, 7.303, 3.742], [6.965, 8.045, 0.395], [6.046, 7.671, 5.555], [9.505, 8.592, 2.378], [6.448, 0.515, 1.032], [5.284, 7.812, 8.379], [9.329, 3.287, 3.551], [10.208, 4.753, 9.379], [1.55, 4.607, 5.128], [2.054, 1.191, 0.843], [4.008, 5.175, 4.428], [9.223, 0.387, 5.083], [6.511, 2.651, 3.169], [8.472, 2.803, 0.926], [2.453, 6.847, 8.826], [8.749, 2.541, 8.315], [5.134, 4.725, 2.028], [5.583, 2.799, 9.85], [7.769, 4.974, 2.088], [0.849, 2.122, 8.994]], "Ti": [[9.369, 4.704, 0.916], [4.35, 3.691, 8.994], [9.903, 4.186, 5.121], [5.471, 6.554, 4.188], [5.525, 9.577, 4.723], [2.59, 8.752, 5.158], [6.211, 4.015, 6.38]], "Zr": [[4.964, 0.588, 7.527], [2.861, 1.068, 2.833], [2.9, 7.966, 2.131], [9.573, 8.821, 6.458], [8.714, 8.928, 0.618], [1.621, 5.885, 7.152], [7.428, 1.887, 9.858]]}}, "run_times": ["melt and quench on the learned potential PET-MAD-S 1.6 (with VASP's single points, to correct its pressure), 6 runs (97 to 100 atoms): 5,589 to 8,372 s each on 4 vCPUs (AMD EPYC).", "r²SCAN+rVV10 relaxation in VASP, 6 runs (97 to 100 atoms): 415 to 787 s each on 16 vCPUs (AMD EPYC, Intel Xeon).", "r²SCAN response to a field in VASP, 4 runs (97 to 100 atoms): 1,367 to 3,340 s each on 16 vCPUs (AMD EPYC).", "r²SCAN+rVV10 force constants in VASP, 4 runs (97 to 100 atoms): 485 to 830 s each on 16 vCPUs (AMD EPYC, Intel Xeon).", "r²SCAN+rVV10 elastic constants in VASP, 6 runs (97 to 100 atoms): 927 to 1,631 s each on 16 vCPUs (AMD EPYC, Intel Xeon).", "HSE06 levels in VASP, 4 runs (97 to 100 atoms): 181 to 382 s each on 16 vCPUs (AMD EPYC, Intel Xeon).", "r²SCAN optical spectrum in VASP, 4 runs (97 to 100 atoms): 880 to 1,158 s each on 16 vCPUs (AMD EPYC)."]}